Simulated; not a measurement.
{"formula": "La5SbTe5", "space_group": "C2/m", "property": "relaxed structure and formation energy", "method": {"name": "r²SCAN+rVV10", "program": "dft"}, "notes": ["A learned potential took the relaxation's first steps, and DFT finished it. No distortion of lower symmetry was looked for, except any that an order of spins or orbitals brings, so the crystal may be unstable against one.", "The values with spin–orbit coupling rest on a further run, with no atom moved. All the others leave it out.", "The hull is built from a list of measured and predicted phases of these elements, in the same method. Most of those were relaxed by a learned potential and then loosely by DFT, which in a few left the potential's cell as it was.", "The states at the Fermi level are averaged over about 0.1 eV.", "A label such as La1 counts that element's sites, in the structure's order.", "The formation energy is relative to double hcp La, rhombohedral Sb and trigonal Te.", "Our list of phases has no other structure of this formula, so none was compared."], "values": {"formation_energy_eV_per_atom": -1.792, "energy_above_hull_meV_per_atom": 29, "cohesive_energy_eV_per_atom": 5.11, "band_gap_eV": 0.0, "states_at_fermi_level_per_eV_per_atom": 0.37, "unenhanced_sommerfeld_coefficient_mJ_per_K2_per_mol_of_atoms": 0.88, "density_g_per_cm3": 5.98, "volume_Å3_per_atom": 36.72, "magnetic_order": "none", "formation_energy_with_spin_orbit_eV_per_atom": -1.788, "band_gap_with_spin_orbit_eV": 0.0, "states_at_fermi_level_with_spin_orbit_per_eV_per_atom": 0.37, "dimensions_of_bonding": 3, "is_polar": false, "nearest_neighbours_Å": {"La–Te": 3.18, "La–Sb": 3.2}, "neighbours": {"La1": "2 Sb at 3.23 Å and 4 Te at 3.24 Å", "La2 and La3": "5 Te at 3.18 to 3.29 Å and 1 Sb at 3.20 to 3.21 Å", "Sb": "6 La (2 at 3.20, 2 at 3.21 and 2 at 3.23 Å) [octahedron]", "Te1": "4 La (2 at 3.18 and 2 at 3.19 Å)", "Te2 and Te3": "5 La at 3.23 to 3.29 Å"}, "lowest_mixture_of_other_formulas": [{"formula": "La3SbTe2", "space_group": "Immm", "share_of_atoms": 0.545, "formation_energy_eV_per_atom": -1.768, "structure_is_from": "Alexandria"}, {"formula": "La2Te3", "space_group": "Pnma", "share_of_atoms": 0.455, "formation_energy_eV_per_atom": -1.885, "structure_is_by_analogy": true}], "energy_above_that_mixture_meV_per_atom": 29}, "structure": {"cell": {"a": 14.442, "b": 6.462, "c": 9.118, "beta": 108.35}, "sites": [["La", "2a", 0, 0, 0], ["La", "4i", 0.3365, 0, 0.667], ["La", "4i", 0.3375, 0, 0.1703], ["Sb", "2b", 0, 0.5, 0], ["Te", "2d", 0, 0.5, 0.5], ["Te", "4i", 0.1654, 0, 0.3359], ["Te", "4i", 0.167, 0, 0.8315]], "relaxed_in": "r²SCAN+rVV10", "before_relaxation": {"source": "a calculated one from the Alexandria database", "space_group": "C2/m", "cell": {"a": 14.479, "b": 6.489, "c": 9.158, "beta": 108.44}, "sites": [["La", "2a", 0, 0, 0], ["La", "4i", 0.3361, 0, 0.667], ["La", "4i", 0.3375, 0, 0.1702], ["Sb", "2b", 0, 0.5, 0], ["Te", "2d", 0, 0.5, 0.5], ["Te", "4i", 0.1661, 0, 0.3351], ["Te", "4i", 0.1675, 0, 0.8328]]}}, "notes_on_the_results": {"notes": ["Through its 4 Te, La1 shares edges with 2 La, and corners with 12 La (La–Te–La 89 to 179°). Through its 5 Te, La2 shares edges with 5 La, and corners with 9 La (La–Te–La 89 to 180°). Through its 5 Te, La3 shares edges with 6 La, and corners with 7 La (La–Te–La 89 to 180°). That count leaves out Sb.", "The relaxed crystal is itself among the listed phases, one from Alexandria.", "No lower state came from starting with parallel spins."], "on_the_method": {"known_error": "On compounds with a large volume per atom in our tests, it missed measured formation enthalpies by 0.06 eV per atom and volumes by 1.7% on average. Its competing phases and elements may have used any of our builds. Put on one zero, their energies agreed within 0.13 meV per atom in nine of ten, but about one magnetic run in fifty ended in another state."}}, "run_times": {"relaxation_and_ground_state": ["The learned potential PET-MAD, first guess at the structure, which DFT may not use (11 atoms): 14 s on 4 vCPUs (AMD EPYC).", "r²SCAN+rVV10 single point (11 atoms, 30 k-points, spin-polarised): 26 s on 4 vCPUs (AMD EPYC).", "r²SCAN+rVV10 single point, 3 runs (11 atoms, 96 k-points, light settings): from 8 s to 13 s (spin-polarised) on 16 vCPUs (AMD EPYC), summing to 31 s.", "r²SCAN+rVV10 relaxation, 2 runs (11 atoms): 21 s (108 k-points, 5 steps) and 25 s (240 k-points, 4 steps) on 16 vCPUs (AMD EPYC).", "r²SCAN+rVV10 single point with band energies (11 atoms, 120 k-points, bands at 172 k-points): 22 s on 16 vCPUs (AMD EPYC).", "r²SCAN+rVV10 single point with density of states (11 atoms, 50 k-points, 400-point k-mesh for the density of states): 15 s on 16 vCPUs (AMD EPYC).", "r²SCAN+rVV10+SOC single point with density of states (11 atoms, 50 k-points, 400-point k-mesh for the density of states): 64 s on 16 vCPUs (AMD EPYC).", "Together these used 50 vCPU-minutes."]}}